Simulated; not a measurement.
{"formula": "MgMnPa2O8", "space_group": "C2", "property": "orbital make-up of the electronic states", "method": {"name": "r²SCAN, with Löwdin's projections of the states", "program": "our DFT code", "known_error": "In our tests on 61 crystals, our DFT code and VASP agreed within 0.05 eV on a centre and 1 point on a share nine times in ten, but another choice of orbitals often changes a share by 10 to 60% of itself, and typically moves a centre by 0.1 eV, or by 0.3 for an early metal's d and 0.7 for a metal's p."}, "notes": ["Our DFT code projects the states on free atoms' orbitals, made orthogonal by Löwdin's method, and our own script averages over energy, so counts and shares are approximate.", "A shell's centre is the mean energy of the middle 80% of its filled states, over all its element's atoms, and its marks are the means around their 10% and 90% points. Its count includes its share of the bonds, so a formally empty shell has one too.", "What a shell has below the lowest energy that is counted, as in the 2s bands of N, O and F, is left out, so its count can be short.", "Energies are from the valence-band top, and states are counted down to −12 eV. A shell may have gaps between its marks, so its centre is a mean and needn't be a level. Weight in a distant band can pull a mark far out, and the centre too.", "In reality the 5f states of Pa are much changed by spin–orbit coupling and by correlation, which are left out, so their figures are only a rough guide.", "The shares of the highest filled and the lowest empty state are means over any states that are degenerate with them. Those within 0.3 eV can differ, since a flatter band nearby can outweigh that state.", "The rest of the states lies in shells that aren't named, such as most elements' outer s, or in no orbital, as between the atoms. Most metals' empty p shells aren't projected on, so their neighbours' counts and shares take in part of that weight.", "The d shell of Pa is wide enough to take in part of the neighbours' states, so its weight in the filled states can be too high.", "The remaining notes are on the crystal's structure and ground state.", "Few compounds of Pa have been made, so a missing competing phase is likelier than usual.", "r²SCAN can choose the wrong magnetic order, or give one to a crystal that really has none."], "caution": "The crystal's structure or ground state is in some doubt; see the notes after the results.", "values": {"filled_shells": {"Mn 3d": {"electrons_per_atom": 4.8, "centre_eV": -3.02, "lower_mark_eV": -4.8, "upper_mark_eV": -0.4}, "Pa 6d": {"electrons_per_atom": 1.5, "centre_eV": -3.49, "lower_mark_eV": -4.9, "upper_mark_eV": -1.4}, "Pa 5f": {"electrons_per_atom": 1.4, "centre_eV": -1.97, "lower_mark_eV": -3.9, "upper_mark_eV": -0.5}, "O 2p": {"electrons_per_atom": 4.8, "centre_eV": -2.35, "lower_mark_eV": -4.5, "upper_mark_eV": -0.6}}, "shares_within_0.3_eV_of_the_valence_band_top_percent": {"O 2p": 72, "Mn 3d": 15, "Pa 5f": 6, "Pa 6d": 1, "the rest": 5}, "shares_within_0.3_eV_of_the_conduction_band_bottom_percent": {"Mn 3d": 46, "O 2p": 26, "Pa 5f": 18, "Pa 6d": 4, "the rest": 6}, "shares_of_the_highest_filled_state_percent": {"O 2p": 74, "Mn 3d": 15, "Pa 5f": 6, "Pa 6d": 1, "the rest": 4}, "shares_of_the_lowest_empty_state_percent": {"Mn 3d": 47, "O 2p": 24, "Pa 5f": 16, "Pa 6d": 7, "the rest": 6}}, "structure": {"cell": {"a": 6.667, "b": 10.772, "c": 5.004, "beta": 128.93}, "sites": [["Mg", "2a", 0, 0, 0], ["Mn", "2b", 0, 0.833, 0.5], ["Pa", "2a", 0, 0.5452, 0], ["Pa", "2b", 0, 0.2757, 0.5], ["O", "4c", 0.1509, 0.7081, 0.4148], ["O", "4c", 0.1626, 0.1229, 0.8823], ["O", "4c", 0.2436, 0.9396, 0.494], ["O", "4c", 0.249, 0.8735, 0.9777]], "relaxed_in": "r²SCAN", "starting_structure": "a calculated one from the Alexandria database"}, "ground_state": {"method": "r²SCAN", "program": "our DFT code", "energy_above_hull_meV_per_atom": 48, "magnetic_order": "antiferromagnetic"}, "notes_on_the_results": {"notes": ["The remaining notes are on the crystal's structure and ground state.", "The crystal's relaxation began in space group I-4 with 12 atoms in the primitive cell, and didn't keep that symmetry.", "Without a U, the gap in r²SCAN of a compound with moments on an open d shell can be several times too narrow."]}, "run_times": {"this_property": ["Our DFT code, r²SCAN single point with density of states (24 atoms, 90 k-points, 840-point k-mesh for the density of states, spin-polarised): 8.8 min on 16 vCPUs (Intel Xeon)."]}}